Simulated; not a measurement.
{"formula": "CsCaMnCl6", "space_group": "C2", "property": "relaxed structure and formation energy", "method": {"name": "r²SCAN+U+rVV10 (U = 1.7 eV on Mn)", "program": "dft", "known_error": "On oxides and halides with a U in our tests, it missed measured formation enthalpies by 0.03 eV per atom and volumes by 2% on average. Its competing phases and elements may have used any of our builds. Put on one zero, their energies agreed within 0.13 meV per atom in nine of ten, but about one magnetic run in fifty ended in another state."}, "notes": ["A learned potential took the relaxation's first steps, and DFT finished it. No distortion of lower symmetry was looked for, except any that an order of spins or orbitals brings, so the crystal may be unstable against one.", "The hull is built from a list of measured and predicted phases of these elements, in the same method. Most of those were relaxed by a learned potential and then loosely by DFT, which in a few left the potential's cell as it was.", "The energies of the metals with a U, and of O₂, F₂ and Cl₂, each have a shift that is fitted to measured formation enthalpies.", "A label such as Cl1 counts that element's sites, in the structure's order.", "The formation energy is relative to bcc Cs, fcc Ca, Mn's fitted energy and Cl₂'s fitted energy.", "Our list of phases has no other structure of this formula, so none was compared.", "In our tests on five chlorides and bromides, the gap in r²SCAN with a U was up to 1.5 eV too narrow.", "r²SCAN+U+rVV10 can choose the wrong magnetic order, or give one to a crystal that really has none."], "caution": "Some of these results are doubtful; see the notes after them.", "values": {"formation_energy_eV_per_atom": -1.965, "energy_above_hull_meV_per_atom": 71, "band_gap_eV": 0.86, "gap_is_direct": false, "least_direct_gap_eV": 0.89, "density_g_per_cm3": 2.5, "volume_Å3_per_atom": 32.48, "magnetic_order": "ferromagnetic", "kind_of_order_is_decided_in_this_method": false, "net_moment_μB_per_formula_unit": 4.0, "dimensions_of_bonding": 3, "is_polar": true, "nearest_neighbours_Å": {"Mn–Cl": 2.31, "Ca–Cl": 2.65, "Cs–Cl": 3.42}, "neighbours": {"Cs": "6 Cl (2 at 3.42, 2 at 3.43 and 2 at 3.44 Å)", "Ca": "6 Cl (2 at 2.65, 2 at 2.74 and 2 at 2.76 Å) [CaCl₆ octahedron, angles 72 to 111°]", "Mn": "6 Cl (2 at 2.31, 2 at 2.33 and 2 at 2.62 Å) [MnCl₆ octahedron, uneven bonds, angles 88 to 95°]", "Cl1": "1 Mn at 2.31 Å, 1 Ca at 2.76 Å and 1 Cs at 3.42 Å", "Cl2": "1 Mn at 2.33 Å, 1 Ca at 2.74 Å and 1 Cs at 3.43 Å", "Cl3": "1 Mn at 2.62 Å, 1 Ca at 2.65 Å and 1 Cs at 3.44 Å"}, "shortest_distances_of_other_pairs_Å": {"Ca–Mn": 3.84}, "lowest_mixture_of_other_formulas": [{"formula": "Cs2MnCl6", "space_group": "Fm-3m", "share_of_atoms": 0.5, "formation_energy_eV_per_atom": -1.705, "structure_is_from": "the Materials Project"}, {"formula": "CaCl2", "space_group": "Pbca", "share_of_atoms": 0.333, "formation_energy_eV_per_atom": -2.734, "structure_is_by_analogy": true}, {"formula": "MnCl2", "space_group": "R-3m", "share_of_atoms": 0.167, "formation_energy_eV_per_atom": -1.635, "structure_is_from": "the Materials Project"}], "energy_above_that_mixture_meV_per_atom": 71}, "structure": {"cell": {"a": 6.959, "b": 11.014, "c": 7.641, "beta": 93.46}, "sites": [["Cs", "2a", 0, 0, 0], ["Ca", "2b", 0, 0.6735, 0.5], ["Mn", "2b", 0, 0.3213, 0.5], ["Cl", "4c", 0.1437, 0.4709, 0.6747], ["Cl", "4c", 0.165, 0.176, 0.6712], ["Cl", "4c", 0.2207, 0.8103, 0.7154]], "relaxed_in": "r²SCAN+U+rVV10 (U = 1.7 eV on Mn)", "before_relaxation": {"source": "a calculated one from the Alexandria database", "space_group": "C2", "cell": {"a": 7.058, "b": 11.369, "c": 7.725, "beta": 92.39}, "sites": [["Cs", "2a", 0, 0, 0], ["Ca", "2b", 0, 0.6751, 0.5], ["Mn", "2b", 0, 0.3275, 0.5], ["Cl", "4c", 0.1295, 0.473, 0.676], ["Cl", "4c", 0.1588, 0.1875, 0.6695], ["Cl", "4c", 0.2115, 0.8122, 0.7107]]}}, "notes_on_the_results": {"notes": ["The lowest orders that were compared lie within 1 meV per magnetic atom of each other, so in this method the crystal would order only below about 10 K, if at all, unless other pairs of spins couple more strongly.", "Through its 6 Cl, Ca shares edges with 3 Mn. Through its 6 Cl, Mn shares edges with 3 Ca. That count leaves out Cs.", "The CaCl₂ in the mixture lies 10 meV per atom below a measured form, which is in space group Pnnm (COD 1011280).", "The magnetic order is undecided, since the lowest states are too close to rank with confidence.", "The gap depends on the order: in r²SCAN+U+rVV10 and on the same k-points, another state, with opposed spins and no net moment, has a gap that is 0.06 eV wider.", "Occupations of the d shells' natural orbitals, out of 1 for each spin, with U = 1.7 eV on Mn: Mn, majority 1.00 × 3, 0.99, 0.60 and minority 0.24, 0.15, 0.07, 0.05 × 2.", "The electrons with a U may settle in several states, and this is the lowest that a search found in this cell.", "The band gap is indirect, from Γ to a point near k = (0, 0.63, 0.5). Both edges of the gap belong to the majority spin. The least direct gap within one spin lies at a point near k = (0, 0.63, 0.5). Here k is in the reciprocal axes of the conventional cell."]}, "run_times": {"relaxation_and_ground_state": ["The learned potential PET-OMat, first guess at the structure, which DFT may not use (9 atoms): 7 s on 4 vCPUs (AMD EPYC).", "r²SCAN+U+rVV10 single point, 7 runs (9 atoms, spin-polarised): from 12 s (3×3×3 k-mesh, light settings) to 23 s (32 k-points) on 4 vCPUs (Intel Xeon), summing to 2.1 min.", "r²SCAN+U+rVV10 single point, 9 runs (spin-polarised): from 10 s (18 atoms, 24 k-points, light settings) to 63 s (18 atoms, 98 k-points) on 16 vCPUs, summing to 3.6 min.", "r²SCAN+U+rVV10 search for the lowest filling of the orbitals, 2 runs (9 atoms, 12 k-points, spin-polarised, light settings): 18 to 35 s each on 4 vCPUs (Intel Xeon).", "r²SCAN+U+rVV10 relaxation, 2 runs (9 atoms, spin-polarised): 12 s (63 k-points, 2 steps) and 24 s (32 k-points, 6 steps) on 16 vCPUs (Intel Xeon).", "r²SCAN+U+rVV10 single point with band energies, 3 runs (9 atoms, 196 k-points, spin-polarised): from 21 s (bands at 17 k-points) to 54 s (bands at 116 k-points) on 16 vCPUs (Intel Xeon), summing to 1.8 min.", "Together these used 1.8 vCPU-hours."]}}